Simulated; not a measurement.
{"formula": "C16H24Mn2N2O10", "space_group": "P-1", "property": "orbital make-up of the electronic states", "method": {"name": "r²SCAN+rVV10, with Löwdin's projections of the states", "program": "our DFT code", "known_error": "In our tests on 61 crystals, our DFT code and VASP agreed within 0.05 eV on a centre and 1 point on a share nine times in ten, but another choice of orbitals often changes a share by 10 to 60% of itself, and typically moves a centre by 0.1 eV, or by 0.3 for an early metal's d and 0.7 for a metal's p."}, "notes": ["Our DFT code projects the states on free atoms' orbitals, made orthogonal by Löwdin's method, and our own script averages over energy, so counts and shares are approximate.", "A shell's centre is the mean energy of the middle 80% of its filled states, over all its element's atoms, and its marks are the means around their 10% and 90% points. Its count includes its share of the bonds, so a formally empty shell has one too.", "What a shell has below the lowest energy that is counted, as in the 2s bands of N, O and F, is left out, so its count can be short.", "Energies are from the valence-band top, and states are counted down to −12 eV. A shell may have gaps between its marks, so its centre is a mean and needn't be a level. Weight in a distant band can pull a mark far out, and the centre too.", "The shares of the highest filled and the lowest empty state are means over any states that are degenerate with them. Those within 0.3 eV can differ, since a flatter band nearby can outweigh that state.", "The rest of the states lies in shells that aren't named, such as most elements' outer s, or in no orbital, as between the atoms. Most metals' empty p shells aren't projected on, so their neighbours' counts and shares take in part of that weight.", "The remaining notes are on the crystal's structure and ground state.", "Without a U, the gap in r²SCAN+rVV10 of a compound with moments on an open d shell can be several times too narrow.", "r²SCAN+rVV10 can choose the wrong magnetic order, or give one to a crystal that really has none."], "structure": {"cell": {"a": 6.412, "b": 7.955, "c": 10.248, "alpha": 100.66, "beta": 102.93, "gamma": 105.63}, "sites": [["N", "2i", 0.0508, 0.2819, 0.0418], ["H", "2i", 0.0184, 0.5108, 0.8386], ["H", "2i", 0.06, 0.4021, 0.3783], ["H", "2i", 0.051, 0.9889, 0.7633], ["H", "2i", 0.2553, 0.205, 0.83], ["H", "2i", 0.2442, 0.6479, 0.9893], ["H", "2i", 0.2454, 0.4579, 0.6912], ["H", "2i", 0.1829, 0.7308, 0.8404], ["H", "2i", 0.3431, 0.491, 0.1672], ["H", "2i", 0.2493, 0.0463, 0.9296], ["H", "2i", 0.2837, 0.2914, 0.225], ["H", "2i", 0.3958, 0.5508, 0.584], ["H", "2i", 0.3921, 0.2962, 0.0808], ["Mn", "2i", 0.3982, 0.9693, 0.3541], ["C", "2i", 0.0218, 0.8393, 0.0813], ["C", "2i", 0.039, 0.4165, 0.4821], ["C", "2i", 0.1091, 0.6483, 0.9035], ["C", "2i", 0.1431, 0.0961, 0.8579], ["C", "2i", 0.1479, 0.7505, 0.5205], ["C", "2i", 0.2598, 0.4342, 0.5859], ["C", "2i", 0.281, 0.3434, 0.1331], ["C", "2i", 0.3357, 0.2707, 0.5562], ["O", "2i", 0.1448, 0.7891, 0.4063], ["O", "2i", 0.2299, 0.896, 0.1452], ["O", "2i", 0.2876, 0.1842, 0.4309], ["O", "2i", 0.2976, 0.8351, 0.6342], ["O", "2i", 0.4496, 0.2341, 0.6578]], "relaxed_in": "r²SCAN+rVV10", "starting_structure": "a measured one from the Crystallography Open Database"}, "values": {"filled_shells": {"N 2p": {"electrons_per_atom": 2.9, "centre_eV": -6.25, "lower_mark_eV": -9.7, "upper_mark_eV": -2.5}, "H 1s": {"electrons_per_atom": 0.6, "centre_eV": -6.61, "lower_mark_eV": -9.5, "upper_mark_eV": -4.3}, "Mn 3d": {"electrons_per_atom": 5.2, "centre_eV": -2.27, "lower_mark_eV": -5.1, "upper_mark_eV": -0.6}, "C 2p": {"electrons_per_atom": 2.5, "centre_eV": -6.82, "lower_mark_eV": -9.4, "upper_mark_eV": -4.2}, "O 2p": {"electrons_per_atom": 4.7, "centre_eV": -5.1, "lower_mark_eV": -9.0, "upper_mark_eV": -2.5}}, "shares_within_0.3_eV_of_the_valence_band_top_percent": {"Mn 3d": 60, "O 2p": 30, "C 2p": 5, "the rest": 5}, "shares_within_0.3_eV_of_the_conduction_band_bottom_percent": {"C 2p": 34, "Mn 3d": 33, "O 2p": 13, "N 2p": 7, "H 1s": 7, "the rest": 6}, "shares_of_the_highest_filled_state_percent": {"Mn 3d": 58, "O 2p": 31, "C 2p": 6, "H 1s": 1, "the rest": 5}, "shares_of_the_lowest_empty_state_percent": {"Mn 3d": 36, "C 2p": 33, "O 2p": 17, "H 1s": 4, "N 2p": 2, "the rest": 8}}, "ground_state": {"method": "r²SCAN+rVV10", "program": "our DFT code", "energy_above_hull_meV_per_atom": 122, "magnetic_order": "antiferromagnetic"}, "run_times": {"this_property": ["Our DFT code, r²SCAN+rVV10 single point with density of states (54 atoms, 60 k-points, 480-point k-mesh for the density of states, spin-polarised): 13 min on 16 vCPUs (AMD EPYC)."]}}